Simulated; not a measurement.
{"formula": "Li2MnGeBr6", "space_group": "R3", "property": "band gap", "method": {"name": "HSE06, without phonons or spin–orbit coupling", "program": "dft", "known_error": "We have no test on such magnets, and in our tests on 44 magnetic insulators of 3d metals HSE06 missed the measured gap by 0.7 eV on average."}, "notes": ["Whether the gap is direct is judged in the zone of the magnetic cell, which is twice as large as the crystal's primitive cell and folds its bands.", "Excitations within a partly filled d shell can absorb light far below this gap.", "The remaining notes are on the crystal's structure and ground state.", "r²SCAN+U+rVV10 can choose the wrong magnetic order, or give one to a crystal that really has none."], "structure": {"cell": {"a": 6.778, "c": 18.763}, "sites": [["Li", "3a", 0, 0, 0], ["Li", "3a", 0, 0, 0.4969], ["Mn", "3a", 0, 0, 0.686], ["Ge", "3a", 0, 0, 0.1872], ["Br", "9b", 0.0105, 0.693, 0.5939], ["Br", "9b", 0.0087, 0.3427, 0.7574]], "relaxed_in": "r²SCAN+U+rVV10 (U = 1.7 eV on Mn)", "starting_structure": "a calculated one from the Alexandria database"}, "values": {"band_gap_eV": 3.81, "gap_type": "indirect", "least_direct_gap_eV": 3.93, "sizes_of_the_largest_moments_within_atomic_spheres_μB": {"Mn": 4.54}}, "ground_state": {"method": "r²SCAN+U+rVV10", "program": "dft", "energy_above_hull_meV_per_atom": 32, "band_gap_eV": 3.24, "magnetic_order": "antiferromagnetic"}, "run_times": {"this_property": ["HSE06 single point with band energies (20 atoms, 12 k-points, bands at 12 k-points, spin-polarised): 3.0 min on 16 vCPUs (Intel Xeon)."]}}